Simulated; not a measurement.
{"formula": "Mg2HgZnSe4", "space_group": "I-42m", "property": "Raman spectrum", "method": {"name": "harmonic modes at Γ, from force constants by displacements in r²SCAN+rVV10, and Born charges and Raman tensors by perturbation theory in r²SCAN, with Placzek's formula for a powder's areas at 532 nm and 300 K, off resonance", "program": "The DFT code, with our own scripts for the modes, their symmetries and their areas", "known_error": "In our tests on 40 insulators, half of 110 measured Raman lines were met within 1.4%, and nine in ten within 7%; the line of largest area was the one that is measured strongest in 8 of 10 crystals (whose spectra we took from memory), and no efficiency was set against a measured one."}, "notes": ["Strongest means of largest area. Widths aren't calculated, and a narrow line may stand taller.", "Only a few kinds of bond are examined in naming a mode's motion, so it may also stretch others.", "Stability away from Γ wasn't calculated.", "The values leave out spin–orbit coupling.", "The remaining notes are on the crystal's structure and ground state.", "The gap in r²SCAN+rVV10 is typically 20 to 30% too narrow, by our tests.", "With spin–orbit coupling a gap in r²SCAN+rVV10 is usually too narrow, so it needn't be nearer the real one than the gap without."], "caution": "Some of these results are doubtful; see the notes after them.", "structure": {"cell": {"a": 5.936, "c": 11.681}, "sites": [["Mg", "4d", 0, 0.5, 0.25], ["Hg", "2a", 0, 0, 0], ["Zn", "2b", 0, 0, 0.5], ["Se", "8i", 0.2338, 0.2338, 0.3747]], "relaxed_in": "r²SCAN+rVV10", "starting_structure": "a calculated one from the Alexandria database"}, "values": {"lines_allowed_by_symmetry": 14, "strongest_line_cm-1": 166, "strongest_line_percent_of_area": 75, "strongest_line_efficiency_1e-9_per_cm_per_sr": 700, "total_efficiency_1e-9_per_cm_per_sr": 930, "lines": [{"frequency_cm-1": 40, "symmetry": "B2", "area_percent_of_strongest": null, "kinetic_energy_and_motion": "Hg 52%, Se 24%, Zn 23%"}, {"frequency_cm-1": 45, "symmetry": "E", "area_percent_of_strongest": null, "kinetic_energy_and_motion": "Hg 43%, Se 43%"}, {"frequency_cm-1": 89, "symmetry": "E", "area_percent_of_strongest": 3, "kinetic_energy_and_motion": "Se 49%, Zn 37%"}, {"frequency_cm-1": 96, "symmetry": "B1", "area_percent_of_strongest": "<1", "kinetic_energy_and_motion": "Se 70%, Mg 30%"}, {"frequency_cm-1": 149, "symmetry": "E", "area_percent_of_strongest": 4, "kinetic_energy_and_motion": "Se 76%, Hg 20%"}, {"frequency_cm-1": 153, "symmetry": "B2", "area_percent_of_strongest": 4, "kinetic_energy_and_motion": "Se 65%, Zn 19%, Hg 16%"}, {"frequency_cm-1": 166, "symmetry": "A1", "area_percent_of_strongest": 100, "kinetic_energy_and_motion": "Se 100%"}, {"frequency_cm-1": 183, "symmetry": "A1", "area_percent_of_strongest": 12, "kinetic_energy_and_motion": "Se 100%"}, {"frequency_cm-1": 197, "symmetry": "E", "area_percent_of_strongest": 2, "kinetic_energy_and_motion": "Zn 52%, Se 46%; stretches Zn–Se"}, {"frequency_cm-1": 214, "symmetry": "B2", "area_percent_of_strongest": 6, "kinetic_energy_and_motion": "Se 52%, Zn 47%; stretches Zn–Se"}, {"frequency_cm-1": 276, "symmetry": "B1", "area_percent_of_strongest": "<1", "kinetic_energy_and_motion": "Mg 70%, Se 30%; stretches Mg–Se"}, {"frequency_cm-1": 286, "symmetry": "E", "area_percent_of_strongest": 1, "kinetic_energy_and_motion": "Mg 76%, Se 24%; stretches Mg–Se"}, {"frequency_cm-1": 288, "symmetry": "E", "area_percent_of_strongest": "<1", "kinetic_energy_and_motion": "Mg 88%; stretches Mg–Se"}, {"frequency_cm-1": 292, "symmetry": "B2", "area_percent_of_strongest": "<1", "kinetic_energy_and_motion": "Mg 90%; stretches Mg–Se"}], "optical_modes_by_where_symmetry_allows_them": {"Raman": "2A1 + 2B1", "Raman and infrared": "4B2 + 6E", "neither Raman nor infrared": "A2"}, "mean_electronic_permittivity": 5.93}, "ground_state": {"method": "r²SCAN+rVV10", "program": "dft", "energy_above_hull_meV_per_atom": 29, "magnetic_order": "none"}, "notes_on_the_results": {"notes": ["Its lines under 50 cm⁻¹ aren't counted among the strongest, in the shares or in the efficiencies. They lie close to the laser's own line, and their areas go nearly as the inverse square of an unsure frequency. As calculated, and in percent of the strongest line above 50 cm⁻¹, those areas are 200 at 40 and 154 at 45 cm⁻¹.", "In the vibration at 166 cm⁻¹, with the largest move of an atom taken as 0.1 Å, the first-order changes of length include +0.04 Å for Zn–Se (2.45 Å long), +0.02 Å for Mg–Se (2.56 Å long) and −0.10 Å for Hg–Se (2.67 Å long).", "With a least direct gap of only 1.62 eV in r²SCAN+rVV10, the Raman strengths are rough, and in our test a gap of 1.2 eV gave ZnO the wrong strongest line. They grow fast as a gap narrows, so any error in the gap shows in them, and a laser of 2.33 eV that is near the real gap, or above it, gives other strengths, by resonance.", "Polar modes are given at their transverse frequencies, with only the Raman area that is scattered within about 15 cm⁻¹ of those. Their longitudinal and oblique waves scatter at other frequencies, up to 330 cm⁻¹, and are left out of the lines, the total and the shares."]}, "run_times": {"this_property": ["r²SCAN+rVV10 finite-difference Γ-point phonons with their ground state (8 atoms, 75 k-points): 41 s on 16 vCPUs (AMD EPYC).", "r²SCAN DFPT permittivity and Born charges with their ground state (8 atoms, 75 k-points, 7×7×7 k-mesh for the density and further k-points of its own for the field's response): 94 s on 4 vCPUs (AMD EPYC).", "r²SCAN DFPT Raman tensors and χ⁽²⁾ with their ground state (8 atoms, 4×4×4 k-mesh, 9×9×9 k-mesh for the density and further k-points of its own for the field's response): 6.8 min on 16 vCPUs (AMD EPYC).", "Together these used 2.1 vCPU-hours."]}}